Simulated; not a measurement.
{"fragment": "SiH2SiH2", "formula": "Si2H4", "face": "TiSi(210)", "about": "Part of a network of reactions for the thermal atomic layer deposition of TiSi on itself. The slab was cut from the crystal at rev-vdW-DF2's lattice (a = 6.520, b = 3.632, c = 4.994 Å), and is 8.2 Å thick, with its lowest 56% of atoms held and Si outermost. In rev-vdW-DF2 it had the lowest surface energy of 38 endings of 9 low-index faces that aren't polar, each in its smallest cell, at chemical potentials midway between those of the film's equilibria with its two neighbouring solids. In rev-vdW-DF2's tests of this slab with Cl, CO and an adatom, a finer k-mesh than the energies' moved an energy of adsorption by up to 0.005 eV (0.3%), a wider cell (where the site was the same) by 0.006 eV (0.4%), and more held layers by 0.03 eV (1.6%), where the percentages are of those energies' mean size.", "method": "Plane-wave PAW DFT. rev-vdW-DF2 made the structures and vibrations, from starts that learned potentials proposed, and r²SCAN+rVV10, optB88-vdW and RPBE are single points on those structures. optB88-vdW is close kin to rev-vdW-DF2, so their agreement shows little, and RPBE has no dispersion, so it binds large fragments too weakly. A star marks what is adsorbed. Each fragment is alone in its cell on a clean face, where a film that grows is crowded and rough. Energies are electronic, with no zero-point energy unless they say so. The slab is Ti32Si32, with its lowest 36 atoms held, in a cell of 0.97 nm² by 25 Å, with a dipole correction. Its k-mesh is 2×2 shifted for structures and 3×3 shifted for energies, which are extrapolated from a Gaussian smearing of 0.2 eV. Each energy had a search for lower electronic states. rev-vdW-DF2's also tested for a magnet, and the other methods have spin only where it found one. Free molecules and solids were relaxed in rev-vdW-DF2 too, in cells and meshes of their own, and each method has one cutoff for them and the slab. Atoms count as bonded within 1.22 times the sum of their covalent radii plus 0.1 Å, and hollows of different stacking aren't told apart. Wavenumbers are with the slab held still, so by the reduced mass the stretch of a bond to one of its atoms is too low, by up to about half where that atom is much the lighter.", "search": "The learned potential PET-MAD relaxed 40 starts, which were made by docking it at random sites. It then tried 16 changes to the lowest. Another learned potential relaxed 96 more starts. DFT relaxed 3 of the proposed structures.", "known_errors": ["Against 9 binding energies of H, O and small molecules on Ru, Rh and Ir, derived from measurements, the mean absolute error was 0.33 eV (29% of the mean size) in rev-vdW-DF2, 0.49 (43%) in r²SCAN+rVV10, 0.33 (29%) in optB88-vdW and 0.29 (25%) in RPBE. In rev-vdW-DF2, all of them were too strong. RPBE's error is mostly that of NH₃ and two alkanes, which it binds too weakly or not at all. In rev-vdW-DF2, 7 differences between them of over 0.2 eV (0.61 on average) were 25% off, and 100% had the right sign. So rev-vdW-DF2 missed our pass mark (0.2 eV and 25%, with differences under 50% off and 85% right in sign). Trends between faces are barely tested. No measured case had a halogen, a precursor or a large ligand, or was on Mo or a compound.", "A random 75 early fragments were searched again, about three times as hard and from another seed. In rev-vdW-DF2 that found a state over 0.1 eV lower (3% of a mean formation energy) in 6 of them, by at most 0.8 eV. The larger ones among them had had about 50 to 65 starts on PET-MAD, where later ones have 112."], "formation_energy_eV": {"reaction": "2 SiH4(g) → SiH2SiH2* + 2 H2(g)", "rev-vdW-DF2": -1.66, "r²SCAN+rVV10": -1.7, "optB88-vdW": -1.43, "RPBE": -0.76, "range": "0.94 eV, 68% of their mean size (0.27 eV without RPBE)", "signs": "agree"}, "in_rev-vdW-DF2": {"bonded": "Si to 1 Si and 2 Ti (×2); H to 1 Ti (×2)", "bonds_to_the_slab_Å": {"Si1–Si(s)": [2.42], "Si1–Ti(s)": [2.63, 2.65], "H3–Ti(s)": [2.03], "Si4–Si(s)": [2.34], "Si4–Ti(s)": [2.65, 2.66], "H6–Ti(s)": [2.0]}, "own_bonds_Å": {"Si1–H2": 1.5, "Si1–H3": 1.57, "Si1–Si4": 2.46, "Si4–H5": 1.5, "Si4–H6": 1.58}, "bader_charge_e": -0.61, "bader_charges_e": {"Si1": 0.95, "H2": -0.61, "H3": -0.65, "Si4": 0.97, "H5": -0.62, "H6": -0.65}, "work_function_eV": {"clean": 4.59, "with_it": 4.35}, "d_band_centre_of_the_bonded_atoms_when_clean_eV": 1.03, "largest_move_of_a_slab_atom_Å": 0.14, "wavenumbers_cm-1": "166 179 184 237 311 315 470 481 517 542 630 640 1080 1087 1626 1697 2107 2118", "poses_and_their_eV_above_it_on_the_structures_mesh": [["Si to 1 Si and 2 Ti (×2); H to 1 Ti (×2)", 0.0], ["Si to 1 Si and 2 Ti (×2); H to 1 Ti (×2)", 0.03], ["Si to 1 Si and 1 Ti; H to 1 Ti (×2); Si to 1 Si and 2 Ti", 0.43]], "structure_Å": "Si1 0.00 0.00 1.50; H2 0.38 0.57 2.83; H3 -1.57 -0.04 1.58; Si4 1.11 -2.19 1.52; H5 1.79 -2.25 2.85; H6 0.13 -3.43 1.56; Ti(s) 1.04 -0.85 -0.77; Ti(s) -1.82 0.45 -0.37; Si(s) 0.36 1.83 -0.03; Ti(s) 0.45 -3.97 -0.35; Si(s) 2.70 -2.76 -0.11"}, "run_times": ["a search for a fragment's poses with the learned potential PET-MAD (70 atoms): 132 s on 16 vCPUs (AMD EPYC).", "relaxations with a learned potential, and not DFT (70 atoms): 13 s on one shared H100.", "rev-vdW-DF2 relaxation of a slab, 4 runs (64 to 70 atoms): 43 to 80 s each on 16 vCPUs (AMD EPYC, Intel Xeon).", "rev-vdW-DF2 single point on a slab, with a search for lower electronic states, 3 runs (64 to 70 atoms): 60 to 454 s each on 16 vCPUs (AMD EPYC, Intel Xeon).", "r²SCAN+rVV10 single point on a slab, with a search for lower electronic states, 2 runs (64 to 70 atoms): 124 to 346 s each on 16 vCPUs (AMD EPYC, Intel Xeon).", "optB88-vdW single point on a slab, with a search for lower electronic states, 2 runs (64 to 70 atoms): 64 to 72 s each on 16 vCPUs (Intel Xeon).", "RPBE single point on a slab, with a search for lower electronic states, 2 runs (64 to 70 atoms): 20 to 32 s each on 16 vCPUs (AMD EPYC, Intel Xeon).", "rev-vdW-DF2 force constants of an adsorbate by finite differences in the DFT code (70 atoms): 1,008 s on 16 vCPUs (Intel Xeon)."]}